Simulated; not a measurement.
{"formula": "Ba5Ga5Pb", "space_group": "P-6m2", "property": "electric field gradients and quadrupole couplings", "method": {"name": "r²SCAN", "program": "dft", "known_error": "In our tests on 74 crystals, 83 quadrupole couplings of various elements lay typically 10% from the measured ones, and within 25% four times in five, though small ones can be far off."}, "notes": ["Spin–orbit coupling is left out, which can move the gradients at and beside Pb. In our tests it moved some heavy elements' by next to nothing, and Bi's in Bi₂Se₃ by over half."], "caution": "Some of these results are doubtful; see the notes after them.", "structure": {"cell": {"a": 6.01, "c": 11.031}, "sites": [["Ba", "1a", 0, 0, 0], ["Ba", "2h", "1/3", "2/3", 0.3318], ["Ba", "2i", "2/3", "1/3", 0.2058], ["Ga", "2g", 0, 0, 0.329], ["Ga", "3k", 0.8191, 0.1809, 0.5], ["Pb", "1c", "1/3", "2/3", 0]], "relaxed_in": "r²SCAN", "starting_structure": "a calculated one from the Materials Project"}, "values": {"sites": null}, "ground_state": {"method": "r²SCAN", "program": "dft", "energy_above_hull_meV_per_atom": 9, "magnetic_order": "none"}, "notes_on_the_results": {"notes": ["The gradients are for atoms at rest. Vzz is the tensor's principal value of largest size, in 10²¹ V/m², and η its asymmetry. C_Q is the size of eQVzz/h, for ⁶⁹Ga, which has spin 3/2 and Q = +171 mb (Stone, IAEA, INDC(NDS)-0833, 2021). A site's number counts its element's sites in the structure's order. None is given as a value, since a gradient at Ga didn't settle.", "The gradient at Ga1 didn't settle, since its Vzz of about −1.11 changes by 0.34 on a coarser mesh of k-points.", "At Ga2, Vzz = −4.45 along c and η = 0.37, so ⁶⁹Ga has C_Q = 18.4 MHz and its NQR line at 9.41 MHz.", "By Löwdin's projections, Ga2's p orbital along the axis of Vzz holds 0.77 electrons, and the two across it 0.66 each on average. These counts move charge from anions to cations, so they compare only between sites with like neighbours, and to about 0.03 electron. In our tests an imbalance of under 0.2 electron followed the gradient poorly.", "Vzz at other sites: Ba1 −1.52, Ba2 +2.63, Ba3 −6.35, Pb +6.26.", "At another element's site that isn't called unsure, a coarser mesh of k-points may change the gradient by up to a quarter, or by 0.04 × 10²¹ V/m² where it is small."]}, "run_times": {"this_property": ["r²SCAN single point with electric field gradients (11 atoms, 726 k-points): 19 s on 16 vCPUs (AMD EPYC).", "r²SCAN single point with electric field gradients (11 atoms, 320 k-points): 30 s on 4 vCPUs (AMD EPYC).", "r²SCAN single point (11 atoms, 320 k-points): 37 s on 4 vCPUs (AMD EPYC).", "Together these used 9.5 vCPU-minutes."]}}